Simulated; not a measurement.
{"formula": "SrCuMnTe3", "space_group": "Cmcm", "property": "electric field gradients and quadrupole couplings", "method": {"name": "r²SCAN+rVV10", "program": "dft", "known_error": "In our tests on 74 crystals, none a known magnet or with a U, 83 quadrupole couplings lay typically 10% from the measured ones, but small ones can be far off, and in four salts with nearly degenerate d orbitals Fe's Mössbauer splittings were mostly 1.6 to 3 times too large."}, "notes": ["The gradients are for atoms at rest. Vzz is the tensor's principal value of largest size. A coupling is the size of eQVzz/h, for the isotope's tabulated quadrupole moment Q (Stone, IAEA, INDC(NDS)-0833, 2021). A site's number counts its element's sites in the structure's order.", "Spin–orbit coupling is left out, which can move the gradients at and beside Te. In our tests it moved some heavy elements' by next to nothing, and Bi's in Bi₂Se₃ by over half.", "The gradients are those of the magnetic state, whose order, uneven filling of the orbitals or slight distortion can give a site a gradient or an asymmetry that the structure's symmetry forbids. Where it makes a site's atoms differ, the largest is given. An NQR line leaves out the hyperfine field of that order, which would split it.", "The remaining notes are on the crystal's structure and ground state.", "r²SCAN+rVV10 can give a metal moments that are too large, or that the real one lacks, and can choose the wrong order."], "caution": "Some of these results are doubtful; see the notes after them.", "structure": {"cell": {"a": 4.226, "b": 13.844, "c": 10.757}, "sites": [["Sr", "4c", 0, 0.2422, 0.25], ["Cu", "4c", 0, 0.5404, 0.25], ["Mn", "4a", 0, 0, 0], ["Te", "4c", 0, 0.9326, 0.25], ["Te", "8f", 0, 0.3619, 0.5441]], "relaxed_in": "r²SCAN+rVV10", "starting_structure": "a calculated one from the Alexandria database"}, "values": {"sites": {"Sr": {"Vzz_1e21_V_per_m2": 1.14, "asymmetry": 0.7, "isotope": "87Sr", "quadrupole_coupling_size_MHz": 8.42, "highest_NQR_line_MHz": 1.35}, "Cu": {"Vzz_1e21_V_per_m2": 0.33, "asymmetry": 0.86, "Vzz_axis": "along a", "isotope": "63Cu", "quadrupole_coupling_size_MHz": 1.73, "highest_NQR_line_MHz": 0.965}, "Mn": {"Vzz_1e21_V_per_m2": 1.39, "asymmetry": 0.09, "isotope": "55Mn", "quadrupole_coupling_size_MHz": 11.1, "highest_NQR_line_MHz": 3.33}, "Te1": {"Vzz_1e21_V_per_m2": 14.6, "asymmetry": 0.28}, "Te2": {"Vzz_1e21_V_per_m2": -9.65, "asymmetry": 0.16}}}, "ground_state": {"method": "r²SCAN+rVV10", "program": "dft", "energy_above_hull_meV_per_atom": 73, "magnetic_order": "ferromagnetic"}, "notes_on_the_results": {"notes": ["At Cu, a coarser mesh of k-points changes the gradient by 13%.", "By Löwdin's projections, Cu's d orbitals hold 9.80 electrons, and dxy + dx²−y² − (dxz + dyz)/2 − dz² is 0.00, with z along the axis of Vzz. These counts move charge from anions to cations, so they compare only between sites with like neighbours, and to about 0.03 electron. A positive imbalance makes Vzz more positive, but uneven p orbitals, which aren't counted, often outweigh it.", "At Sr, Mn, Te1 and Te2, a coarser mesh of k-points may change the gradient by up to a quarter, or by 0.04 × 10²¹ V/m² where it is small.", "Where the asymmetry is near 1, Vzz's sign and axis say little."]}, "run_times": {"this_property": ["r²SCAN+rVV10 single point with electric field gradients, 2 runs (12 atoms, spin-polarised): 50 s (288 k-points) and 96 s (600 k-points) on 16 vCPUs (Intel Xeon).", "r²SCAN+rVV10 single point (12 atoms, 320 k-points, spin-polarised): 1.8 min on 16 vCPUs (Intel Xeon).", "Together these used 67 vCPU-minutes."]}}